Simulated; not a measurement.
{"formula": "Mg2ScMoO6", "space_group": "P1", "property": "band gap", "method": {"name": "HSE06, without phonons or spin–orbit coupling", "program": "dft", "known_error": "In our one test on a magnet of a 4d or 5d metal HSE06's gap was about 2 eV wider than the measured one, and in 44 magnetic insulators of 3d metals it missed by 0.7 eV on average."}, "notes": ["Those differ slightly, which adds to the error of any difference between the runs, and can by itself fail a check.", "Whether the gap is direct is judged in the zone of the magnetic cell, which is twice as large as the crystal's primitive cell and folds its bands.", "An atomic sphere holds only a third to three quarters of a 4d or 5d ion's spin.", "The remaining notes are on the crystal's structure and ground state.", "The gap in r²SCAN+U may be too narrow, but a U on Mo or W can also open a gap in a crystal that is really a metal.", "r²SCAN+U can choose the wrong magnetic order, or give one to a crystal that really has none.", "A U can give moments to a compound with one d electron that really has none, as it does the metal SrVO₃, and VO₂, whose ions really pair."], "caution": "Some of these results are doubtful; see the notes after them.", "values": {"band_gap_eV": 1.93, "gap_type": "indirect", "least_direct_gap_eV": 1.99, "sizes_of_the_largest_moments_within_atomic_spheres_μB": {"Mo": 0.48}}, "structure": {"cell": {"a": 5.16, "b": 5.182, "c": 5.53, "alpha": 62.11, "beta": 62.74, "gamma": 60.69}, "sites": [["Mg", "1a", 0, 0, 0], ["Mg", "1a", 0.4944, 0.5126, 0.5021], ["Sc", "1a", 0.7894, 0.7923, 0.6393], ["Mo", "1a", 0.2901, 0.306, 0.1204], ["O", "1a", 0.0919, 0.3983, 0.8323], ["O", "1a", 0.1786, 0.9259, 0.3203], ["O", "1a", 0.3876, 0.6948, 0.8248], ["O", "1a", 0.5521, 0.2087, 0.3146], ["O", "1a", 0.6764, 0.0984, 0.8289], ["O", "1a", 0.9053, 0.584, 0.3127]], "relaxed_in": "r²SCAN+U (U = 2.7 eV on Mo)", "starting_structure": "a calculated one from the Alexandria database"}, "ground_state": {"method": "r²SCAN+U", "program": "dft", "energy_above_hull_meV_per_atom": 50, "band_gap_eV": 1.49, "magnetic_order": "antiferromagnetic"}, "notes_on_the_results": {"notes": ["HSE06 can hold up moments and open a false gap in a compound of a 4d or 5d metal that is really a metal, as many ruthenates and molybdates are."]}, "run_times": {"this_property": ["HSE06 single point with band energies (20 atoms, 32 k-points, bands at 2 k-points, spin-polarised): 79 s on 16 vCPUs (AMD EPYC).", "PBEsol+U single point, 2 runs (20 atoms, 12 k-points, spin-polarised): 10 to 13 s each on 4 vCPUs (AMD EPYC).", "PBEsol+U search for the lowest filling of the orbitals (20 atoms, 12 k-points, spin-polarised, light settings): 62 s on 4 vCPUs (AMD EPYC).", "HSE06 single point with band energies (20 atoms, 32 k-points, bands at 2 k-points, spin-polarised): 3.7 min on 16 vCPUs (AMD EPYC).", "Together these used 85 vCPU-minutes."]}}